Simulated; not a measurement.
{"step": "CHCHCHCO* → CHCHCH* + CO*", "face": "Rh(211)", "about": "Part of a network of reactions for the thermal atomic layer deposition of Rh on itself. The slab was cut from the crystal at rev-vdW-DF2's lattice (a = 3.811 Å), and is 8.4 Å thick, with its lowest 50% of atoms held. It has (111) terraces three atoms wide, between (100) steps. In rev-vdW-DF2's tests of this slab with Cl, CO and an adatom, a finer k-mesh than the energies' moved an energy of adsorption by up to 0.02 eV (1.3%), a wider cell (where the site was the same) by 0.006 eV (0.4%), and more held layers by 0.03 eV (1.7%), where the percentages are of those energies' mean size. The clean slab has no moment in rev-vdW-DF2, but r²SCAN+rVV10 has a magnetic state that is 2 meV an atom lower, which isn't used.", "method": "Plane-wave PAW DFT in our DFT code. rev-vdW-DF2 made the structures and vibrations, from starts that learned potentials proposed, and r²SCAN+rVV10, optB88-vdW and RPBE are single points on those structures. optB88-vdW is close kin to rev-vdW-DF2, so their agreement shows little, and RPBE has no dispersion, so it binds large fragments too weakly. A star marks what is adsorbed. Each fragment is alone in its cell on a clean face, where a film that grows is crowded and rough. Energies are electronic, with no zero-point energy unless they say so. The slab is Rh72, with its lowest 36 atoms held, in a cell of 1.07 nm² by 25 Å, with a dipole correction. Its k-mesh is 2×2 shifted for structures and 3×3 for energies, which are extrapolated from a Gaussian smearing of 0.2 eV. Each energy had a search for lower electronic states. rev-vdW-DF2's also tested for a magnet, and the other methods have spin only where it found one. Wavenumbers are with the slab held still, so by the reduced mass the stretch of a bond to one of its atoms is too low, by up to about half where that atom is much the lighter. Reactants and products are each at their lowest found, and apart, from runs that aren't among those timed here. Atoms count as bonded within 1.22 times the sum of their covalent radii plus 0.1 Å, and hollows of different stacking aren't told apart.", "search": "The learned potential PET-MAD began 18 scans and 40 guesses with the bonds half made, and refined the lowest, which it also tried at 24 other places. Another learned potential climbed from 32 copies of the lowest tops. DFT tried 4 of the lowest paths, and a lower one may exist. Moves between sites and conformers are taken to be faster than the step. One calculator jumped between all these structures, which is the likely cause of any warning on its trajectory's energy.", "known_errors": ["Against 15 barriers of small molecules on Ru, Rh, Ir and NiAl, derived from measurements (three are those of functionals that match molecular beams, one of them RPBE), the mean absolute error was 0.41 eV (46% of the mean size) in rev-vdW-DF2, 0.50 (55%) in r²SCAN+rVV10, 0.35 (39%) in optB88-vdW and 0.16 (18%) in RPBE. On average rev-vdW-DF2 put the 7 from the gas 0.56 eV (77%) too low, the 5 splittings on the surface 0.29 eV (31%) too low and the 3 recombinations 0.28 eV (22%) too high. In rev-vdW-DF2, 29 differences between them of over 0.2 eV (0.87 on average) were 58% off, and 86% had the right sign. So rev-vdW-DF2 missed our pass mark (0.2 eV and 25%, with differences under 50% off and 85% right in sign). RPBE met it. Trends between faces are barely tested. No measured case had a halogen, a precursor or a large ligand, or was on Mo or a silicide.", "A random 162 steps were searched again on PET-MAD alone, about three times as hard and from another seed. In rev-vdW-DF2 its top was over 0.1 eV lower (about 14% of a typical barrier) in 24, and that much higher in 11. Only 10 of the lower ones were converged saddles that lead to the products, and those were at most 0.5 eV lower.", "As a test of the program alone, VASP made r²SCAN+rVV10 single points on the same structures for 1099 steps of smaller fragments without spin. Its barriers differed from our DFT code's by a mean 0.004 eV (0.6% of their mean size), and by at most 0.03."], "outcome": "The top is a saddle that was converged on DFT's forces, with a negative curvature along its mode. DFT relaxations from its two sides gave the structures before and after it. Those could stop at 0.05 eV/Å, so either may be a shelf and no true minimum.", "top_above_the_reactants_eV": {"rev-vdW-DF2": 0.58, "r²SCAN+rVV10": 0.68, "optB88-vdW": 0.57, "RPBE": 0.14, "range": "0.54 eV, 110% of their mean size (0.11 eV without RPBE)"}, "reaction_energy_eV": {"rev-vdW-DF2": -0.77, "r²SCAN+rVV10": -0.8, "optB88-vdW": -0.79, "RPBE": -0.99, "range": "0.22 eV, 26% of their mean size (0.03 eV without RPBE)", "signs": "agree"}, "rates": {"about": "By transition-state theory, at kT/h over the highest in free energy of the top and the two sides, with no tunnelling, diffusion or count of equivalent paths. Where two fragments meet, a constant is per site, and is to be multiplied by both coverages. The adsorbate's atoms vibrate harmonically on a rigid slab, with imaginary modes and those under 50 cm⁻¹ raised to that, which understates the entropy of what is loosely bound.", "°C": [200, 300, 400], "forward": {"rev-vdW-DF2_zero_point_change_to_the_top_eV": -0.07, "rev-vdW-DF2_prefactor_over_the_top_at_300_°C_per_s": "5.6e+13", "log10_rate_constant_per_s": {"rev-vdW-DF2": [8.3, 9.3, 10.0], "r²SCAN+rVV10": [7.1, 8.4, 9.2], "optB88-vdW": [8.4, 9.4, 10.1], "RPBE": [13.0, 13.1, 13.1], "range": [5.9, 4.7, 3.9], "range_without_RPBE": [1.3, 1.0, 0.9]}}, "backward": {"rev-vdW-DF2_zero_point_change_to_the_top_eV": -0.01, "rev-vdW-DF2_prefactor_over_the_top_at_300_°C_per_s": "4.9e+12", "log10_rate_constant_per_s": {"rev-vdW-DF2": [-1.6, 0.9, 2.7], "r²SCAN+rVV10": [-3.1, -0.3, 1.6], "optB88-vdW": [-1.7, 0.8, 2.6], "RPBE": [0.7, 2.7, 4.1], "range": [3.8, 3.0, 2.5], "range_without_RPBE": [1.5, 1.2, 1.1]}}}, "in_rev-vdW-DF2": {"apart": {"CHCHCHCO*": "C to 2 Rh; C to 1 Rh (×3); O to 1 Rh", "CHCHCH*": "C to 2 Rh (×2)", "CO*": "C to 2 Rh"}, "along_the_path": {"before": {"eV_against_the_top_on_the_structures_mesh": -0.08, "parting_C5–C7_Å": 1.51, "bonded": "C to 3 Rh; C to 1 Rh (×2); C to 2 Rh"}, "top": {"eV_against_the_top_on_the_structures_mesh": 0.0, "parting_C5–C7_Å": 1.74, "bonded": "C to 3 Rh; C to 1 Rh (×2); C to 2 Rh"}, "after": {"eV_against_the_top_on_the_structures_mesh": -1.18, "parting_C5–C7_Å": 2.84, "bonded": "C to 3 Rh; C to 1 Rh; C to 2 Rh (×2)"}}, "at_the_top": {"bonds_to_the_slab_Å": {"C1–Rh(s)": [2.0, 2.36, 2.42], "C3–Rh(s)": [2.16], "C5–Rh(s)": [2.17, 2.18], "C7–Rh(s)": [1.86]}, "own_bonds_Å": {"C1–H2": 1.11, "C1–C3": 1.43, "C3–H4": 1.1, "C3–C5": 1.44, "C5–H6": 1.09, "C5–C7": 1.74, "C7–O8": 1.18}, "bader_charge_e": -0.45, "bader_charges_e": {"C1": -0.25, "H2": 0.06, "C3": -0.06, "H4": 0.06, "C5": -0.2, "H6": 0.08, "C7": 0.94, "O8": -1.08}, "work_function_eV": {"clean": 5.15, "with_it": 5.02}, "d_band_centre_of_the_bonded_atoms_when_clean_eV": -1.73, "largest_move_of_a_slab_atom_Å": 0.15, "wavenumbers_cm-1": "358i 47 133 152 211 329 396 403 429 477 547 630 667 842 895 979 1072 1157 1227 1332 1844 2900 3010 3042", "structure_Å": "C1 0.00 0.00 1.07; H2 -0.06 -1.05 1.43; C3 0.66 0.93 1.94; H4 1.25 0.54 2.79; C5 0.61 2.35 1.73; H6 1.26 2.99 2.34; C7 -0.97 3.04 1.94; O8 -1.52 3.17 2.98; Rh(s) -0.92 0.51 -0.63; Rh(s) 1.18 -1.19 -0.67; Rh(s) 1.61 1.40 0.06; Rh(s) -0.63 3.15 0.12"}}, "run_times": ["a search for a fragment's poses with the learned potential PET-MAD (80 atoms): 680 s on 16 vCPUs (AMD EPYC).", "a search for a step's saddles with the learned potential PET-MAD (80 atoms): 1,175 s on 16 vCPUs (AMD EPYC).", "rev-vdW-DF2 search for a saddle and its ends in our DFT code, with the learned potential PET-MAD choosing the steps, 2 runs (80 atoms): 1,122 to 1,474 s each on 16 vCPUs (AMD EPYC, Intel Xeon).", "rev-vdW-DF2 relaxation of a slab in our DFT code (72 atoms): 34 s on 16 vCPUs (AMD EPYC).", "rev-vdW-DF2 single point on a slab in our DFT code, with a search for lower electronic states, 3 runs (72 to 80 atoms): 25 to 363 s each on 16 vCPUs (AMD EPYC).", "r²SCAN+rVV10 single point on a slab in our DFT code, with a search for lower electronic states, 2 runs (72 to 80 atoms): 122 to 611 s each on 16 vCPUs (AMD EPYC, Intel Xeon).", "optB88-vdW single point on a slab in our DFT code, with a search for lower electronic states, 2 runs (72 to 80 atoms): 38 to 47 s each on 16 vCPUs (AMD EPYC).", "RPBE single point on a slab in our DFT code, with a search for lower electronic states, 2 runs (72 to 80 atoms): 29 to 150 s each on 16 vCPUs (AMD EPYC, Intel Xeon).", "searches for saddles and their ends with a learned potential, and not DFT (80 atoms): 31 s on one shared H100.", "rev-vdW-DF2 force constants of an adsorbate by finite differences in our DFT code, 2 runs (80 atoms): 427 to 447 s each on 16 vCPUs (AMD EPYC)."]}